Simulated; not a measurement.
{"formula": "RbYCdCl6", "space_group": "P-31c", "property": "band gap", "method": {"name": "HSE06, without phonons or spin–orbit coupling, but for the values that name the coupling", "program": "dft"}, "values": {"band_gap_eV": 5.72, "gap_type": "direct", "valence_top_at": "Γ", "conduction_bottom_at": "Γ", "least_direct_gap_eV": 5.72, "band_gap_with_spin_orbit_eV": 5.7}, "structure": {"cell": {"a": 6.864, "c": 13.908}, "sites": [["Rb", "2b", 0, 0, 0], ["Y", "2c", "1/3", "2/3", 0.25], ["Cd", "2d", "2/3", "1/3", 0.25], ["Cl", "12i", -0.001, 0.375, 0.1408]], "relaxed_in": "r²SCAN+rVV10", "starting_structure": "a calculated one from the Alexandria database"}, "ground_state": {"method": "r²SCAN+rVV10", "program": "dft", "energy_above_hull_meV_per_atom": 32, "band_gap_eV": 4.89, "magnetic_order": "none"}, "notes_on_the_results": {"notes": ["The gap with spin–orbit coupling is HSE06's, less the 0.02 eV that the coupling takes from the gap in r²SCAN on this structure."], "on_the_method": {"known_error": "In our tests on ten ionic halides to which it gave 4 to 6 eV, HSE06 was 1.1 to 2.6 eV narrower than the measured band gap."}}, "run_times": {"this_property": ["HSE06 single point with band energies (18 atoms, 12 k-points, bands at 4 k-points): 19 s on 16 vCPUs (AMD EPYC).", "r²SCAN single point, 2 runs (18 atoms): 18 s (32 k-points) and 22 s (75 k-points) on 4 vCPUs (Intel Xeon).", "r²SCAN single point with band energies (18 atoms, 32 k-points, bands at 28 k-points): 10 s on 16 vCPUs (Intel Xeon).", "r²SCAN single point with band energies (18 atoms, 32 k-points, bands at 3 k-points): 13 s on 4 vCPUs (Intel Xeon).", "r²SCAN+SOC single point with band energies (18 atoms, 32 k-points, with a search for the band edges over many further k-points): 34 s on 16 vCPUs (Intel Xeon).", "Together these used 20 vCPU-minutes.", "Of these, the runs added for a study of the band edges with spin–orbit coupling (methods run: r²SCAN, r²SCAN+SOC) used 15 vCPU-minutes.", "A calculation may also rest on runs that weren't added for it."]}}